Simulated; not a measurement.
{"material": "amorphous SiO₂/largely crystalline HfO₂ with an oxide layer of 75% V and 25% Nb", "family": "dipole layers between amorphous silica and largely crystalline hafnia", "design": {"dopant": "V", "codopant": "Nb", "share": 25}, "added_cations_1e14_per_cm2": {"Nb": 1.81, "V": 5.44}, "method": "Learned potentials made this structure. NEP89 quenched the two films, and PET-MAD relaxed them, and then, with every mass set to 25 u, melted the middle of the stack at 5000 K, held it at 3200 K for 4.5 ps, cooled it to 1400 K in 9 ps and then to 100 K, and relaxed it. r²SCAN at 500 eV (PAW, Γ point, dipole correction) then relaxed it for up to 12 steps, towards 0.12 eV/Å. Atoms tagged 0 stayed where the potentials put them, and those tagged 2 moved as one body. The undoped stacks' and crystalline oxides' values were calculated beforehand in the DFT code, with the same PAW files. A threshold shift is the vacuum step of a blank, which is the same stack with a layer of HfO₂, less this stack's.", "check_against_measurements": "This method missed its check: for six elements, differences between mean shifts were 0.32 V off, where 0.25 was allowed and predicting no change gives 0.44. That supports a large change's direction, and not its size. The other quantities are unchecked. No measured shift was compared for Nb. No measured shift was compared for V.", "limits": "There is no silicon channel, gate metal or fixed charge, and the layer was put at the interface by hand. The potentials have no explicit long-range electrostatics. PET-MAD's energies favour large dipoles more than r²SCAN's do, so it probably exaggerates differences between layers. The slab's free faces can set its gap. The melt's height is fixed by an assumed volume for each oxide, which the added thickness mostly repeats.", "note": "This is one small glass. Its step scatters from glass to glass by 0.6 to 1.2 V, depending on the layer, so only the mean of many is a prediction. A state's shares are as the DFT code divides it among the atoms, and another division would give other shares.", "zero_of_the_shifts": "The blank only adds HfO₂ to HfO₂, which should shift nothing, yet its vacuum step lies 0.26 ± 0.05 V from that of the stack with no layer, for an unknown cause. So the zero of these shifts is unsure by about that much, and those from the blank were mostly more negative than the measured ones.", "threshold_shift_of_all_cells_V": {"mean": -0.271, "standard_error": 0.072, "cells": 125, "mean_from_the_stack_with_no_layer": -0.012}, "r2SCAN": {"vacuum_step_hafnia_less_silica_eV": -3.015, "slab_gap_eV": 0.361, "highest_filled_state_shares": {"Si": 0.04, "O": 0.96, "Hf": 0.0, "V": 0.0, "Nb": 0.0}, "lowest_empty_state_shares": {"Si": 0.0, "O": 0.2, "Hf": 0.03, "V": 0.76, "Nb": 0.0}, "threshold_shift_V": 1.642, "largest_force_left_eV_per_angstrom": 0.115, "dopants": {"Nb": {"effective_coordination_number": 4.97, "oxygen_bond_angstrom": 1.93, "share_of_its_oxygens_on_Si": 0.36, "share_of_its_oxygens_on_Hf": 0.55}, "V": {"effective_coordination_number": 3.63, "oxygen_bond_angstrom": 1.714, "share_of_its_oxygens_on_Si": 0.28, "share_of_its_oxygens_on_Hf": 0.52}}, "Si_O_Si_bridges": 41, "oxygens_on_one_Si": 15, "O_O_bonds": 0}, "structure_from_the_learned_potentials": {"cell_angstrom": [10.5, 10.5, 30.0], "elements": "Si Si Si O Si O Si O O O O Si Si Si Si O O Si O Si Si O O Si O Si O O Si O O Si O Si O Si Si O Si Si Si O O O O O O O O Si O O O O Si O O O O O O O O O O O O O O O O O O Hf Hf O O O O O O O O O Hf O O O O O O O O Hf O O O Hf O Hf O O Hf O Hf Hf Hf O O O Hf O O Hf Hf O O Hf O O Hf Hf O O O Hf Hf O O Hf Hf O Hf O O O O Hf Hf O O Hf O O V O Nb O O V V V O O O O O O O O V O O O O V O O O O O Nb", "tags": "1011110001110111010111011010011010000100011100000101010010010000010101112111121121112221222121112212112211222222221122221121211112112121121212211111111111111111111111111111", "positions_angstrom": [[1.409, 5.641, 15.574], [4.583, 10.281, 6.243], [4.427, 5.938, 10.577], [8.125, 4.452, 12.675], [8.451, 7.819, 11.926], [8.489, 3.912, 10.18], [7.96, 3.932, 8.629], [3.571, 0.845, 5.485], [2.392, 4.998, 7.747], [0.912, 2.563, 13.654], [5.69, 6.675, 9.822], [7.11, 0.695, 13.791], [2.43, 1.911, 6.002], [4.644, 0.821, 12.783], [3.862, 2.833, 10.641], [2.915, 1.464, 10.108], [4.439, 0.126, 7.846], [1.434, 3.903, 12.815], [9.932, 1.533, 7.502], [9.182, 3.781, 11.638], [9.738, 10.038, 10.656], [2.752, 6.378, 16.149], [4.771, 2.489, 9.024], [7.306, 3.844, 13.918], [4.549, 4.361, 10.549], [3.667, 1.329, 8.648], [3.09, 6.484, 9.872], [2.744, 3.464, 5.574], [8.448, 7.494, 6.8], [6.882, 2.301, 13.766], [2.216, 8.036, 13.756], [3.612, 7.319, 6.53], [0.32, 0.103, 11.725], [7.721, 10.218, 6.062], [0.664, 5.128, 5.881], [2.115, 6.365, 8.579], [6.062, 6.389, 8.269], [9.33, 2.234, 12.105], [2.249, 4.91, 6.122], [8.604, 1.15, 8.355], [9.87, 1.815, 5.898], [2.575, 3.512, 11.765], [0.117, 8.894, 9.938], [9.028, 6.923, 10.684], [9.361, 3.34, 5.56], [0.924, 1.578, 5.433], [7.606, 2.42, 8.17], [9.434, 7.773, 8.078], [8.337, 8.736, 5.76], [10.045, 7.441, 9.509], [4.711, 6.505, 7.408], [4.707, 2.072, 11.822], [7.852, 10.403, 7.674], [8.708, 0.397, 13.86], [9.651, 4.77, 6.304], [9.295, 4.494, 7.876], [0.664, 6.337, 9.261], [6.132, 10.405, 5.716], [3.072, 6.178, 5.474], [7.009, 7.272, 12.44], [4.128, 8.732, 5.944], [7.008, 7.414, 7.494], [8.808, 6.131, 5.97], [6.715, 4.896, 8.258], [2.352, 7.602, 7.54], [9.701, 3.205, 18.838], [8.712, 0.802, 5.318], [4.508, 6.417, 12.166], [2.51, 1.845, 7.629], [9.132, 0.75, 9.806], [5.701, 1.17, 17.072], [0.137, 4.453, 11.944], [8.632, 1.68, 24.608], [3.362, 7.016, 20.474], [3.138, 10.495, 20.529], [4.165, 7.504, 18.678], [4.5, 1.652, 21.005], [8.601, 3.43, 22.654], [8.386, 5.288, 17.647], [1.13, 10.414, 14.315], [0.947, 8.666, 24.682], [9.839, 8.675, 20.897], [5.933, 8.715, 17.18], [9.743, 5.07, 20.927], [4.756, 5.168, 23.138], [8.635, 8.672, 24.618], [8.599, 10.419, 22.662], [4.116, 5.196, 20.94], [5.876, 3.421, 22.842], [3.386, 1.672, 24.62], [8.604, 6.93, 22.652], [8.885, 8.833, 16.064], [0.631, 6.924, 22.853], [3.294, 3.345, 20.532], [4.418, 3.172, 18.959], [7.92, 6.594, 14.988], [3.387, 8.663, 24.608], [7.345, 6.921, 24.234], [7.031, 3.324, 18.363], [10.012, 5.176, 23.139], [7.241, 1.722, 20.524], [5.163, 7.303, 14.649], [7.34, 3.426, 24.234], [3.352, 6.902, 22.66], [8.326, 6.892, 20.554], [8.469, 10.476, 20.478], [10.012, 8.671, 23.151], [3.346, 10.425, 22.663], [3.347, 3.412, 22.654], [3.385, 5.159, 24.614], [10.012, 1.674, 23.146], [0.945, 1.674, 24.676], [0.942, 5.174, 24.672], [7.343, 10.423, 24.242], [5.831, 8.779, 19.256], [7.219, 10.314, 18.808], [0.624, 3.424, 22.856], [2.096, 10.419, 24.252], [6.196, 8.669, 24.666], [0.625, 10.421, 22.868], [5.691, 1.707, 19.081], [8.542, 3.156, 17.027], [6.191, 5.172, 24.664], [8.594, 1.288, 16.7], [8.632, 5.18, 24.605], [0.274, 5.068, 18.783], [4.404, 7.424, 16.579], [3.145, 1.421, 16.625], [1.976, 0.587, 18.906], [2.095, 6.915, 24.245], [7.506, 10.1, 16.732], [7.322, 8.713, 20.745], [4.755, 1.673, 23.144], [6.916, 6.987, 19.023], [6.193, 1.678, 24.667], [1.915, 1.644, 21.072], [4.56, 8.638, 21.006], [4.763, 8.667, 23.142], [8.393, 3.417, 20.552], [5.871, 10.422, 22.858], [5.676, 5.724, 17.175], [2.096, 3.42, 24.243], [5.877, 6.918, 22.843], [1.564, 3.622, 19.491], [4.368, 0.678, 15.984], [4.601, 10.436, 19.148], [10.385, 1.056, 13.244], [8.147, 3.889, 15.286], [5.974, 4.821, 13.916], [5.759, 6.456, 13.354], [2.609, 9.511, 14.11], [9.213, 7.527, 14.958], [9.877, 0.356, 19.117], [0.799, 8.766, 18.219], [0.21, 6.736, 15.373], [3.515, 10.134, 12.696], [7.226, 5.042, 20.309], [8.437, 9.332, 11.342], [6.516, 10.406, 15.068], [9.735, 6.878, 19.097], [6.843, 5.332, 18.317], [6.128, 0.137, 12.631], [1.624, 6.423, 19.573], [1.698, 4.894, 14.138], [0.749, 4.78, 16.864], [0.608, 8.079, 19.602], [9.772, 1.77, 21.086], [3.653, 9.402, 15.688], [2.023, 8.7, 20.604], [4.35, 1.334, 14.349], [9.411, 7.915, 13.233], [0.669, 1.684, 19.564]]}, "structure_after_r2SCAN": {"cell_angstrom": [10.5, 10.5, 30.0], "elements": "Si Si Si O Si O Si O O O O Si Si Si Si O O Si O Si Si O O Si O Si O O Si O O Si O Si O Si Si O Si Si Si O O O O O O O O Si O O O O Si O O O O O O O O O O O O O O O O O O Hf Hf O O O O O O O O O Hf O O O O O O O O Hf O O O Hf O Hf O O Hf O Hf Hf Hf O O O Hf O O Hf Hf O O Hf O O Hf Hf O O O Hf Hf O O Hf Hf O Hf O O O O Hf Hf O O Hf O O V O Nb O O V V V O O O O O O O O V O O O O V O O O O O Nb", "tags": "1011110001110111010111011010011010000100011100000101010010010000010101112111121121112221222121112212112211222222221122221121211112112121121212211111111111111111111111111111", "positions_angstrom": [[1.586, 5.681, 15.487], [4.583, 10.281, 6.243], [4.452, 5.941, 10.544], [8.269, 4.501, 12.645], [8.544, 7.841, 11.916], [8.524, 3.918, 10.17], [7.96, 3.932, 8.629], [3.571, 0.845, 5.485], [2.392, 4.998, 7.747], [1.043, 2.601, 13.605], [5.702, 6.709, 9.816], [7.279, 0.735, 13.702], [2.43, 1.911, 6.002], [4.808, 0.789, 12.661], [3.947, 2.832, 10.594], [2.964, 1.447, 10.126], [4.439, 0.126, 7.846], [1.546, 3.932, 12.746], [9.932, 1.533, 7.502], [9.29, 3.811, 11.586], [9.809, 10.059, 10.616], [2.933, 6.402, 16.065], [4.771, 2.489, 9.024], [7.424, 3.882, 13.855], [4.642, 4.377, 10.536], [3.667, 1.329, 8.648], [3.093, 6.467, 9.877], [2.744, 3.464, 5.574], [8.448, 7.494, 6.8], [7.02, 2.334, 13.716], [2.36, 8.033, 13.675], [3.612, 7.319, 6.53], [0.44, 0.146, 11.627], [7.721, 10.218, 6.062], [0.664, 5.128, 5.881], [2.115, 6.365, 8.579], [6.062, 6.389, 8.269], [9.452, 2.268, 12.072], [2.249, 4.91, 6.122], [8.604, 1.15, 8.355], [9.87, 1.815, 5.898], [2.678, 3.522, 11.706], [0.16, 8.899, 9.899], [9.077, 6.931, 10.682], [9.361, 3.34, 5.56], [0.924, 1.578, 5.433], [7.606, 2.42, 8.17], [9.434, 7.773, 8.078], [8.337, 8.736, 5.76], [10.071, 7.447, 9.488], [4.711, 6.505, 7.408], [4.824, 2.08, 11.762], [7.852, 10.403, 7.674], [8.873, 0.429, 13.821], [9.651, 4.77, 6.304], [9.295, 4.494, 7.876], [0.671, 6.329, 9.26], [6.132, 10.405, 5.716], [3.072, 6.178, 5.474], [7.101, 7.281, 12.424], [4.128, 8.732, 5.944], [7.008, 7.414, 7.494], [8.808, 6.131, 5.97], [6.715, 4.896, 8.258], [2.352, 7.602, 7.54], [9.883, 3.279, 18.746], [8.712, 0.802, 5.318], [4.539, 6.448, 12.14], [2.51, 1.845, 7.629], [9.144, 0.76, 9.803], [5.877, 1.219, 16.962], [0.249, 4.48, 11.879], [8.785, 1.764, 24.495], [3.515, 7.096, 20.358], [3.306, 10.572, 20.415], [4.348, 7.552, 18.594], [4.667, 1.738, 20.889], [8.755, 3.515, 22.54], [8.606, 5.353, 17.582], [1.334, 10.44, 14.193], [1.1, 8.75, 24.568], [10.016, 8.763, 20.786], [6.084, 8.792, 17.09], [9.902, 5.154, 20.817], [4.909, 5.252, 23.024], [8.788, 8.756, 24.504], [8.752, 10.504, 22.548], [4.275, 5.272, 20.831], [6.029, 3.506, 22.728], [3.539, 1.757, 24.506], [8.758, 7.014, 22.539], [9.043, 8.881, 16.031], [0.785, 7.009, 22.739], [3.471, 3.43, 20.402], [4.574, 3.234, 18.826], [8.112, 6.599, 15.02], [3.54, 8.748, 24.495], [7.499, 7.006, 24.121], [7.216, 3.403, 18.28], [10.165, 5.26, 23.026], [7.413, 1.802, 20.412], [5.335, 7.335, 14.597], [7.493, 3.51, 24.121], [3.506, 6.986, 22.546], [8.507, 6.976, 20.432], [8.63, 10.557, 20.364], [10.165, 8.755, 23.037], [3.499, 10.509, 22.55], [3.5, 3.497, 22.541], [3.538, 5.243, 24.501], [10.165, 1.758, 23.033], [1.098, 1.758, 24.563], [1.095, 5.258, 24.558], [7.496, 10.508, 24.129], [5.999, 8.848, 19.156], [7.383, 10.389, 18.711], [0.777, 3.508, 22.742], [2.25, 10.504, 24.138], [6.349, 8.753, 24.552], [0.778, 10.505, 22.755], [5.859, 1.775, 18.951], [8.736, 3.212, 16.935], [6.344, 5.257, 24.55], [8.753, 1.355, 16.627], [8.785, 5.264, 24.491], [0.438, 5.152, 18.67], [4.557, 7.485, 16.487], [3.312, 1.436, 16.509], [2.153, 0.679, 18.804], [2.248, 7.0, 24.131], [7.66, 10.164, 16.624], [7.496, 8.789, 20.645], [4.908, 1.757, 23.03], [7.117, 7.069, 18.908], [6.346, 1.763, 24.554], [2.075, 1.713, 20.984], [4.721, 8.718, 20.903], [4.916, 8.752, 23.028], [8.553, 3.496, 20.431], [6.024, 10.507, 22.744], [5.877, 5.792, 17.083], [2.249, 3.504, 24.129], [6.031, 7.002, 22.73], [1.734, 3.709, 19.399], [4.533, 0.678, 15.884], [4.766, 10.507, 19.043], [10.54, 1.086, 13.155], [8.241, 3.947, 15.234], [6.085, 4.843, 13.838], [5.826, 6.466, 13.267], [2.786, 9.51, 13.992], [9.377, 7.558, 14.94], [10.051, 0.448, 19.026], [0.968, 8.862, 18.103], [0.395, 6.789, 15.33], [3.73, 10.055, 12.568], [7.388, 5.127, 20.211], [8.535, 9.358, 11.359], [6.661, 10.437, 14.967], [9.913, 6.974, 18.983], [7.044, 5.403, 18.214], [6.324, 0.176, 12.521], [1.785, 6.512, 19.461], [1.841, 4.935, 14.055], [0.932, 4.806, 16.774], [0.777, 8.168, 19.487], [9.942, 1.865, 20.981], [3.808, 9.406, 15.593], [2.191, 8.783, 20.487], [4.469, 1.269, 14.234], [9.515, 7.923, 13.214], [0.844, 1.771, 19.473]]}, "run_times": ["melt and quench of 2 cells with the learned potential PET-MAD, 64 runs (172 atoms): 3,737 to 7,446 s each on 4 vCPUs (AMD EPYC, Intel Xeon).", "r²SCAN relaxation, 128 runs (172 atoms): 113 to 1,363 s each on 16 vCPUs (AMD EPYC, Intel Xeon).", "HSE06 single point, 4 runs (172 atoms): 660 to 1,230 s each on 16 vCPUs (AMD EPYC, Intel Xeon)."]}